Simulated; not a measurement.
{"formula": "Sn2WO5", "space_group": "P2_1/c", "property": "Bader charges", "method": {"name": "r²SCAN+rVV10, with Bader's analysis of the density", "program": "our DFT code", "known_error": "In our tests on over 100 crystals, our DFT code's and VASP's mean charges of an element differed by 0.01 e in the median, and by about 0.3 e at most, in perchlorates, where our DFT code's match a calculation with all the electrons."}, "notes": ["Sites are numbered by element in the order of the structure's list, and are given only where an element's atoms differ by 0.05 e or more.", "A Bader charge is not an oxidation state: in a salt it's usually smaller, and in an alloy it also counts how the atoms share the space.", "Our own script averages the atoms' charges, and gives any maximum of the density on a bond between two like atoms of a non-metal or metalloid to those atoms.", "The values leave out spin–orbit coupling.", "The remaining notes are on the crystal's structure and ground state.", "The gap in r²SCAN+rVV10 is typically 20 to 30% too narrow, by our tests."], "values": {"mean_charges_e": {"Sn": 1.48, "W": 3.06, "O": -1.2}, "charges_of_unlike_sites_e": {"Sn1": 1.47, "Sn2": 1.48, "Sn3": 1.52, "Sn4": 1.44, "O1": -1.23, "O2": -1.0, "O3": -1.24, "O4": -1.22, "O5": -1.27, "O6": -1.25, "O7": -1.07, "O8": -1.26, "O9": -1.25, "O10": -1.26}, "mean_basin_volumes_Å3": {"Sn": 25.1, "W": 9.2, "O": 14.3}}, "structure": {"cell": {"a": 7.943, "b": 13.651, "c": 10.61, "beta": 114.41}, "sites": [["Sn", "4e", 0.059, 0.1501, 0.1083], ["Sn", "4e", 0.1931, 0.0982, 0.7984], ["Sn", "4e", 0.2601, 0.6476, 0.041], ["Sn", "4e", 0.4036, 0.6019, 0.7297], ["W", "4e", 0.2243, 0.168, 0.4626], ["W", "4e", 0.4317, 0.6736, 0.3954], ["O", "4e", 0.0161, 0.2157, 0.4862], ["O", "4e", 0.1479, 0.0587, 0.3755], ["O", "4e", 0.1756, 0.2372, 0.2921], ["O", "4e", 0.2212, 0.7193, 0.4167], ["O", "4e", 0.3082, 0.1134, 0.6507], ["O", "4e", 0.3119, 0.1809, 0.0617], ["O", "4e", 0.3516, 0.5633, 0.3046], ["O", "4e", 0.3741, 0.7419, 0.2206], ["O", "4e", 0.4825, 0.119, 0.9201], ["O", "4e", 0.4856, 0.1773, 0.5161]], "relaxed_in": "r²SCAN+rVV10", "starting_structure": "a calculated one from the Materials Project"}, "ground_state": {"method": "r²SCAN+rVV10", "program": "our DFT code", "energy_above_hull_meV_per_atom": 29, "magnetic_order": "none"}, "run_times": {"this_property": ["Our DFT code, r²SCAN+rVV10 single point with Bader charges (64 atoms, 40 k-points): 71 s on 16 vCPUs (AMD EPYC)."]}}